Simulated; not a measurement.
{"material": "NiP on Ga₂AsSb(001)", "family": "metallic compounds on III–V and II–VI semiconductors", "design": {"semiconductor": "Ga2AsSb", "face": "(001)", "contact": "NiP"}, "name": "NiP on Ga₂AsSb(001)", "semiconductor": "Ga2AsSb", "semiconductor_face": "(001)", "contact": "NiP", "contact_structure": "relaxed from COD 1537574", "contact_space_group": "Pbca", "spin": "none, so any magnetic order is left out", "terminating_element": null, "segregated_element": null, "method": "Periodic cells of alternating semiconductor and contact, each with two interfaces and its own orientation of the contact, which takes the strain. The learned potential PET-MAD chose each cell's endings and arrangement. Our DFT code then relaxed all but the semiconductor's middle in r²SCAN (PAW, 480 eV). A barrier joins r²SCAN's Fermi level to the bulk's HSE06 band edges through the electrostatic potential in that middle, with spin–orbit coupling in the valence edge. It and the interface energy are means of the cell's two interfaces. The interface energy is against the bulk semiconductor and the strained contact, whose strain energy is the learned potential's, at the chemical potentials given, which are in the middle of any range that is left free, and against the pure element for any added atoms. That with no reservoir has each cell at the potentials that favour it least, of those that the two crystals allow with the difference between the two mixed elements held as given. A relaxation has settled once its forces are under 0.12 eV/Å and the next step promises under 0.03 eV, or once they are under 0.35 eV/Å and two steps have gained under 0.03 eV.", "check_against_measurements": {"summary": "This method failed its comparison with measurements on such contacts. Against 47 published barriers of cleanly laid contacts on III–V crystals, nearly all pure metals and two on an antimony-covered face, it was 0.30 eV off (root mean square), and 0.19 eV too low on average. The difference between two contacts on one crystal was 0.22 eV off, which is worse than the 0.17 eV of predicting none, though the difference between two semiconductors under one metal did beat that. These compounds, the ordered alloys and interface energies are unchecked. So these values are this method's, and aren't known to be a real contact's.", "properties": {}}, "notes": ["arsenic's chemical potential is against its layers as r²SCAN relaxed them, which lie much further apart than in grey arsenic", "every interface is clean and at 0 K; the search lets the outer 3 to 4 Å of each crystal mix, which for a reactive metal can take up most or all of the contact, as that may be only 11 Å thick", "the search is short and can miss the lowest arrangement, and the barriers have no image lowering or band bending", "the k-mesh is shifted to leave out the zone's centre, so states at a band's very edge aren't sampled; a negative barrier means that the Fermi level lies in the band, and its size is rough", "VASP supplied the band edges' small steps from the k-mesh to the true extrema, and the spin–orbit shift", "the two mixed elements' chemical potentials differ as the energies of formation of GaAs and GaSb do, or as nearly as the contact allows", "Ga₂AsSb is an ordered crystal, which stands for the alloy with equal parts", "a parent compound's calculated gap is 0.2 to 0.4 eV too narrow, so this crystal's is probably narrower than the real alloy's"], "caution": "Some of these results are doubtful; see the notes after them.", "electron_barrier_eV": 0.21, "hole_barrier_eV": 0.2, "hse06_band_gap_eV": 0.41, "interface_energy_J_per_m2": 0.97, "interface_energy_with_no_reservoir_J_per_m2": 1.2, "values_are": "means over the cells", "cells_without_a_result": 0, "barrier_standard_error_eV": 0.07, "barrier_standard_error_is": "from the 0.14 eV by which such a contact's cells usually scatter", "chemical_potentials_against_the_elements_eV": {"Ga": -0.2, "As": -0.63, "Sb": -0.2, "Ni": -0.47, "P": -0.47}, "cells": [{"contact_face": "(001)", "contact_strains_percent": [5.3, -0.7], "area_angstrom2": 104.6, "formula": "As24Ga53Ni71P60Sb30", "electron_barrier_eV": 0.15, "hole_barrier_eV": 0.26, "interface_energy_J_per_m2": 1.01, "rough_electron_barriers_at_the_semiconductors_upper_and_lower_faces_from_the_field_in_its_middle_eV": [0.26, 0.05], "k_mesh": [4, 2, 1], "largest_force_eV_per_angstrom": 0.064, "relaxation_settled": true, "thickest_mixed_layer_angstrom": 0.0, "contact_atoms": 131, "contact_atoms_over_3.6_angstrom_from_the_semiconductors": 93, "structure_from_the_learned_potential": {"lattice_angstrom": [[8.351, 0.0, 0.0], [0.0, 12.527, 0.0], [3.172, -0.218, 42.19]], "species": ["Ni", "Ni", "Ni", "Ni", "Ni", "Ni", "P", "P", "P", "P", "P", "P", "P", "P", "P", "P", "P", "P", "Ni", "Ni", "Ni", "Ni", "Ni", "Ni", "Ni", "Ni", "Ni", "Ni", "Ni", "Ni", "Ga", "Ga", "Ga", "Sb", "Sb", "Sb", "Sb", "Sb", "Sb", "Ga", "Ga", "Ga", "Ga", "Ga", "Ga", "As", "As", "As", "As", "As", "As", "Ga", "Ga", "Ga", "Ga", "Ga", "Ga", "Sb", "Sb", "Sb", "Sb", "Sb", "Sb", "Ga", "Ga", "Ga", "Ga", "Ga", "Ga", "As", "As", "As", "As", "As", "As", "Ga", "Ga", "Ga", "Ga", "Ga", "Ga", "Sb", "Sb", "Sb", "Sb", "Sb", "Sb", "Ga", "Ga", "Ga", "Ga", "Ga", "Ga", "As", "As", "As", "As", "As", "As", "Ga", "Ga", "Ga", "Ga", "Ga", "Ga", "Sb", "Sb", "Sb", "Sb", "Sb", "Sb", "Ga", "Ga", "Ga", "Ga", "Ga", "Ga", "As", "As", "As", "As", "As", "As", "Ga", "Ga", "Ga", "Ga", "Ga", "Ga", "Sb", "Sb", "Sb", "Sb", "Sb", "Sb", "Ga", "Ga", "Ni", "Ni", "Ni", "Ni", "Ni", "Ni", "Ni", "Ni", "Ni", "Ni", "Ni", "P", "P", "P", "P", "P", "P", "P", "P", "P", "P", "P", "P", "Ni", "Ni", "Ni", "Ni", "Ni", "Ni", "Ni", "Ni", "Ni", "Ni", "Ni", "Ni", "P", "P", "P", "P", "P", "P", "P", "P", "P", "P", "P", "P", "Ni", "Ni", "Ni", "Ni", "Ni", "Ni", "Ni", "Ni", "Ni", "Ni", "Ni", "Ni", "P", "P", "P", "P", "P", "P", "P", "P", "P", "P", "P", "P", "Ni", "Ni", "Ni", "Ni", "Ni", "Ni", "Ni", "Ni", "Ni", "Ni", "Ni", "Ni", "P", "P", "P", "P", "P", "P", "P", "P", "P", "P", "P", "P", "Ni", "Ni", "Ni", "Ni", "Ni", "Ni"], "cartesian_positions_angstrom": [[5.052, 2.46, -14.887], [3.691, 10.83, -14.816], [0.923, 2.569, -14.858], [7.963, 10.762, -14.785], [6.57, 6.749, -14.742], [2.315, 6.647, -14.746], [4.3, 0.401, -14.33], [7.182, 2.108, -14.331], [4.439, 6.401, -14.254], [6.92, 8.894, -14.04], [1.658, 10.304, -14.067], [1.419, 4.655, -14.132], [1.853, 1.153, -13.395], [4.576, 9.486, -13.231], [7.063, 12.164, -13.265], [7.474, 5.271, -13.213], [4.195, 3.84, -13.218], [1.452, 8.061, -13.128], [6.303, 3.394, -12.825], [3.548, 7.577, -12.636], [0.783, 11.75, -12.666], [4.956, 11.716, -12.61], [7.679, 7.435, -12.568], [2.115, 3.266, -12.617], [4.01, 1.666, -12.546], [8.216, 1.587, -12.534], [5.367, 5.688, -12.437], [1.287, 5.904, -12.335], [2.529, 9.873, -12.055], [6.485, 9.849, -12.029], [2.811, 12.241, -11.547], [6.085, 1.339, -11.433], [5.797, 7.716, -11.134], [3.468, 6.067, -10.578], [0.192, 10.36, -10.514], [4.514, 10.402, -10.268], [8.303, 6.371, -10.228], [0.381, 2.139, -10.183], [3.468, 2.049, -10.1], [0.095, 12.417, -8.762], [4.226, 8.132, -8.778], [8.216, 4.226, -8.687], [4.007, 4.243, -8.664], [0.166, 8.433, -8.652], [4.208, 12.489, -8.56], [6.353, 0.012, -7.322], [6.148, 4.194, -7.332], [6.33, 8.36, -7.35], [2.097, 12.462, -7.244], [1.964, 4.221, -7.249], [2.196, 8.376, -7.276], [6.262, 10.444, -5.93], [6.26, 2.087, -5.927], [6.266, 6.298, -5.927], [2.101, 10.428, -5.873], [2.079, 2.075, -5.911], [2.084, 6.296, -5.89], [0.0, 10.439, -4.326], [8.351, 2.088, -4.326], [0.0, 6.264, -4.326], [4.176, 10.439, -4.326], [4.176, 2.088, -4.326], [4.176, 6.264, -4.326], [0.0, 0.0, -2.748], [8.351, 4.176, -2.748], [8.351, 8.351, -2.748], [4.176, 12.527, -2.748], [4.176, 4.176, -2.748], [4.176, 8.351, -2.748], [6.264, 0.0, -1.374], [6.264, 4.176, -1.374], [6.264, 8.351, -1.374], [2.088, 12.527, -1.374], [2.088, 4.176, -1.374], [2.088, 8.351, -1.374], [6.264, 10.439, 0.0], [6.264, 2.088, 0.0], [6.264, 6.264, 0.0], [2.088, 10.439, 0.0], [2.088, 2.088, 0.0], [2.088, 6.264, 0.0], [0.0, 10.439, 1.579], [8.351, 2.088, 1.579], [0.0, 6.264, 1.579], [4.176, 10.439, 1.579], [4.176, 2.088, 1.579], [4.176, 6.264, 1.579], [0.0, 0.0, 3.158], [8.351, 4.176, 3.158], [8.351, 8.351, 3.158], [4.176, 12.527, 3.158], [4.176, 4.176, 3.158], [4.176, 8.351, 3.158], [6.264, 0.0, 4.531], [6.264, 4.176, 4.531], [6.264, 8.351, 4.531], [2.088, 12.527, 4.531], [2.088, 4.176, 4.531], [2.088, 8.351, 4.531], [6.261, 10.44, 5.894], [6.258, 2.093, 5.909], [6.268, 6.26, 5.922], [2.083, 10.438, 5.892], [2.084, 2.093, 5.914], [2.088, 6.261, 5.924], [4.17, 10.444, 7.465], [-0.002, 10.424, 7.465], [8.343, 2.1, 7.498], [4.174, 2.093, 7.5], [4.181, 6.259, 7.514], [0.002, 6.238, 7.525], [8.337, -0.014, 9.029], [4.161, -0.012, 9.059], [4.181, 8.378, 9.06], [8.34, 8.355, 9.065], [4.195, 4.169, 9.105], [0.013, 4.154, 9.142], [6.267, 12.483, 10.41], [2.053, 12.52, 10.419], [2.087, 8.376, 10.428], [6.255, 8.388, 10.451], [2.129, 4.132, 10.524], [6.256, 4.164, 10.524], [2.022, 6.288, 11.781], [6.322, 1.996, 11.807], [2.041, 10.462, 11.807], [6.145, 6.324, 11.834], [2.181, 1.999, 11.899], [6.306, 10.454, 11.88], [8.298, 6.487, 13.387], [0.035, 2.068, 13.46], [4.306, 1.475, 13.465], [4.117, 10.443, 13.448], [4.063, 6.416, 13.505], [0.025, 10.5, 13.58], [5.573, 3.944, 14.426], [2.147, 4.176, 14.718], [7.961, 4.332, 14.772], [8.29, 8.438, 15.024], [3.958, 8.405, 15.129], [0.512, 12.436, 15.209], [4.782, 12.201, 15.353], [2.66, 10.463, 15.664], [6.815, 10.568, 15.664], [3.777, 2.361, 15.723], [5.21, 6.154, 15.786], [1.001, 6.29, 15.807], [8.0, 2.068, 15.914], [1.731, 8.469, 16.249], [6.87, 0.152, 16.278], [4.771, 10.094, 16.346], [1.755, 1.588, 16.366], [7.281, 5.718, 16.403], [4.16, 4.372, 16.579], [1.612, 11.823, 17.023], [7.669, 9.081, 17.044], [7.172, 3.589, 17.166], [4.411, 7.686, 17.147], [2.004, 4.924, 17.245], [4.621, 0.859, 17.218], [6.492, 7.271, 17.845], [3.678, 11.419, 17.829], [2.365, 7.069, 17.883], [5.133, 2.928, 17.917], [7.949, 11.247, 17.839], [0.888, 3.039, 17.938], [2.401, 0.987, 18.51], [5.146, 9.382, 18.52], [7.961, 5.24, 18.599], [6.55, 0.83, 18.473], [1.081, 9.214, 18.484], [3.826, 5.065, 18.678], [0.277, 1.393, 19.336], [3.095, 9.792, 19.35], [5.887, 5.662, 19.4], [3.437, 2.877, 19.431], [6.255, 11.233, 19.347], [0.685, 7.099, 19.393], [5.78, 2.36, 20.03], [0.202, 10.722, 19.967], [2.97, 6.591, 20.059], [0.6, 3.786, 20.059], [3.381, 12.107, 20.024], [6.176, 7.977, 20.021], [2.638, 4.417, 20.859], [5.428, 0.211, 20.807], [8.22, 8.606, 20.805], [6.891, 4.238, 20.846], [1.315, 0.034, 20.8], [4.124, 8.431, 20.823], [8.274, 2.138, 21.495], [2.709, 10.484, 21.508], [5.507, 6.346, 21.528], [4.047, 2.313, 21.528], [6.839, 10.672, 21.497], [1.247, 6.511, 21.533], [1.983, 1.69, 22.277], [4.782, 10.068, 22.288], [7.557, 5.894, 22.312], [7.158, 0.276, 22.296], [1.588, 8.636, 22.326], [4.392, 4.464, 22.318], [2.092, 4.976, 22.972], [4.866, 0.781, 22.953], [7.663, 9.144, 22.958], [7.267, 3.563, 22.99], [1.687, 11.891, 22.965], [4.469, 7.743, 22.979], [5.228, 2.93, 23.761], [8.001, 11.272, 23.757], [2.443, 7.113, 23.775], [0.974, 3.124, 23.767], [3.746, 11.46, 23.762], [6.528, 7.312, 23.777], [2.332, 1.001, 24.438], [5.114, 9.375, 24.451], [7.906, 5.222, 24.46], [6.59, 0.821, 24.426], [1.029, 9.164, 24.478], [3.817, 5.018, 24.459], [0.268, 1.479, 25.162], [3.065, 9.826, 25.25], [5.835, 5.684, 25.236], [3.474, 2.868, 25.203], [6.265, 11.198, 25.223], [0.732, 7.024, 25.268], [5.835, 2.367, 25.881], [0.218, 10.669, 25.888], [3.03, 6.513, 25.912], [0.574, 3.87, 25.912], [3.373, 12.169, 25.919], [6.122, 8.013, 25.926], [2.653, 4.361, 26.778], [5.493, 0.213, 26.709], [8.19, 8.46, 26.81], [6.827, 4.335, 26.782], [1.237, 0.07, 26.737], [4.042, 8.404, 26.794]]}, "structure_relaxed_in_r2scan": {"lattice_angstrom": [[8.351, 0.0, 0.0], [0.0, 12.527, 0.0], [3.115, -0.234, 42.214]], "species": ["Ni", "Ni", "Ni", "Ni", "Ni", "Ni", "P", "P", "P", "P", "P", "P", "P", "P", "P", "P", "P", "P", "Ni", "Ni", "Ni", "Ni", "Ni", "Ni", "Ni", "Ni", "Ni", "Ni", "Ni", "Ni", "Ga", "Ga", "Ga", "Sb", "Sb", "Sb", "Sb", "Sb", "Sb", "Ga", "Ga", "Ga", "Ga", "Ga", "Ga", "As", "As", "As", "As", "As", "As", "Ga", "Ga", "Ga", "Ga", "Ga", "Ga", "Sb", "Sb", "Sb", "Sb", "Sb", "Sb", "Ga", "Ga", "Ga", "Ga", "Ga", "Ga", "As", "As", "As", "As", "As", "As", "Ga", "Ga", "Ga", "Ga", "Ga", "Ga", "Sb", "Sb", "Sb", "Sb", "Sb", "Sb", "Ga", "Ga", "Ga", "Ga", "Ga", "Ga", "As", "As", "As", "As", "As", "As", "Ga", "Ga", "Ga", "Ga", "Ga", "Ga", "Sb", "Sb", "Sb", "Sb", "Sb", "Sb", "Ga", "Ga", "Ga", "Ga", "Ga", "Ga", "As", "As", "As", "As", "As", "As", "Ga", "Ga", "Ga", "Ga", "Ga", "Ga", "Sb", "Sb", "Sb", "Sb", "Sb", "Sb", "Ga", "Ga", "Ni", "Ni", "Ni", "Ni", "Ni", "Ni", "Ni", "Ni", "Ni", "Ni", "Ni", "P", "P", "P", "P", "P", "P", "P", "P", "P", "P", "P", "P", "Ni", "Ni", "Ni", "Ni", "Ni", "Ni", "Ni", "Ni", "Ni", "Ni", "Ni", "Ni", "P", "P", "P", "P", "P", "P", "P", "P", "P", "P", "P", "P", "Ni", "Ni", "Ni", "Ni", "Ni", "Ni", "Ni", "Ni", "Ni", "Ni", "Ni", "Ni", "P", "P", "P", "P", "P", "P", "P", "P", "P", "P", "P", "P", "Ni", "Ni", "Ni", "Ni", "Ni", "Ni", "Ni", "Ni", "Ni", "Ni", "Ni", "Ni", "P", "P", "P", "P", "P", "P", "P", "P", "P", "P", "P", "P", "Ni", "Ni", "Ni", "Ni", "Ni", "Ni"], "cartesian_positions_angstrom": [[5.076, 2.431, -14.904], [3.69, 10.804, -14.84], [0.902, 2.543, -14.876], [7.951, 10.769, -14.814], [6.532, 6.737, -14.775], [2.3, 6.624, -14.792], [4.303, 0.376, -14.33], [7.175, 2.098, -14.294], [4.416, 6.387, -14.256], [6.938, 8.88, -14.036], [1.65, 10.331, -14.078], [1.387, 4.64, -14.128], [1.874, 1.152, -13.393], [4.584, 9.466, -13.246], [7.103, 12.169, -13.26], [7.461, 5.241, -13.236], [4.195, 3.846, -13.249], [1.444, 8.056, -13.157], [6.278, 3.345, -12.763], [3.529, 7.581, -12.636], [0.818, 11.76, -12.643], [4.991, 11.711, -12.608], [7.671, 7.4, -12.555], [2.118, 3.269, -12.616], [4.029, 1.681, -12.568], [8.256, 1.583, -12.525], [5.367, 5.672, -12.455], [1.328, 5.926, -12.355], [2.523, 9.876, -12.07], [6.476, 9.802, -12.02], [2.86, 12.235, -11.563], [6.09, 1.272, -11.404], [5.77, 7.679, -11.162], [3.46, 6.113, -10.555], [0.171, 10.376, -10.517], [4.517, 10.401, -10.282], [8.337, 6.379, -10.238], [0.408, 2.14, -10.184], [3.452, 2.046, -10.118], [0.074, 12.414, -8.765], [4.207, 8.152, -8.764], [8.21, 4.225, -8.697], [4.006, 4.246, -8.673], [0.178, 8.446, -8.658], [4.216, 12.486, -8.565], [6.348, 0.012, -7.297], [6.146, 4.196, -7.328], [6.33, 8.378, -7.354], [2.091, 12.47, -7.246], [1.958, 4.224, -7.257], [2.194, 8.38, -7.252], [6.263, 10.441, -5.924], [6.259, 2.092, -5.92], [6.263, 6.305, -5.934], [2.1, 10.434, -5.867], [2.079, 2.076, -5.916], [2.086, 6.293, -5.888], [0.0, 10.439, -4.326], [8.351, 2.088, -4.326], [0.0, 6.264, -4.326], [4.176, 10.439, -4.326], [4.176, 2.088, -4.326], [4.176, 6.264, -4.326], [0.0, 0.0, -2.748], [8.351, 4.176, -2.748], [8.351, 8.351, -2.748], [4.176, 12.527, -2.748], [4.176, 4.176, -2.748], [4.176, 8.351, -2.748], [6.264, 0.0, -1.374], [6.264, 4.176, -1.374], [6.264, 8.351, -1.374], [2.088, 12.527, -1.374], [2.088, 4.176, -1.374], [2.088, 8.351, -1.374], [6.264, 10.439, 0.0], [6.264, 2.088, 0.0], [6.264, 6.264, 0.0], [2.088, 10.439, 0.0], [2.088, 2.088, 0.0], [2.088, 6.264, 0.0], [0.0, 10.439, 1.579], [8.351, 2.088, 1.579], [0.0, 6.264, 1.579], [4.176, 10.439, 1.579], [4.176, 2.088, 1.579], [4.176, 6.264, 1.579], [0.0, 0.0, 3.158], [8.351, 4.176, 3.158], [8.351, 8.351, 3.158], [4.176, 12.527, 3.158], [4.176, 4.176, 3.158], [4.176, 8.351, 3.158], [6.264, 0.0, 4.531], [6.264, 4.176, 4.531], [6.264, 8.351, 4.531], [2.088, 12.527, 4.531], [2.088, 4.176, 4.531], [2.088, 8.351, 4.531], [6.26, 10.44, 5.896], [6.257, 2.092, 5.912], [6.267, 6.259, 5.925], [2.084, 10.437, 5.893], [2.081, 2.092, 5.916], [2.088, 6.261, 5.926], [4.167, 10.448, 7.46], [-0.004, 10.425, 7.457], [8.339, 2.104, 7.495], [4.17, 2.097, 7.494], [4.179, 6.265, 7.51], [0.002, 6.24, 7.521], [8.329, -0.015, 9.02], [4.149, -0.008, 9.051], [4.172, 8.385, 9.056], [8.331, 8.359, 9.06], [4.19, 4.172, 9.097], [0.011, 4.157, 9.141], [6.251, 12.477, 10.394], [2.041, 12.526, 10.408], [2.076, 8.387, 10.415], [6.247, 8.396, 10.445], [2.128, 4.143, 10.51], [6.253, 4.17, 10.515], [2.008, 6.306, 11.783], [6.334, 1.998, 11.78], [2.034, 10.47, 11.812], [6.127, 6.328, 11.846], [2.194, 2.01, 11.885], [6.302, 10.456, 11.893], [8.285, 6.5, 13.385], [0.046, 2.096, 13.431], [4.324, 1.479, 13.444], [4.105, 10.453, 13.441], [4.033, 6.384, 13.509], [0.01, 10.517, 13.55], [5.547, 3.931, 14.421], [2.143, 4.173, 14.704], [7.931, 4.349, 14.766], [8.331, 8.455, 15.014], [4.006, 8.403, 15.142], [0.551, 12.45, 15.17], [4.792, 12.223, 15.342], [2.692, 10.466, 15.659], [6.833, 10.606, 15.671], [3.797, 2.331, 15.719], [5.267, 6.136, 15.787], [1.042, 6.304, 15.784], [8.027, 2.091, 15.868], [1.73, 8.487, 16.28], [6.924, 0.175, 16.297], [4.801, 10.105, 16.348], [1.768, 1.587, 16.35], [7.341, 5.729, 16.444], [4.183, 4.349, 16.566], [1.645, 11.847, 17.008], [7.695, 9.109, 17.033], [7.214, 3.582, 17.15], [4.467, 7.681, 17.15], [2.046, 4.945, 17.234], [4.649, 0.872, 17.219], [6.539, 7.293, 17.874], [3.702, 11.441, 17.845], [2.428, 7.079, 17.885], [5.181, 2.936, 17.952], [7.992, 11.275, 17.865], [0.93, 3.063, 17.954], [2.383, 0.991, 18.511], [5.152, 9.38, 18.52], [7.972, 5.219, 18.617], [6.535, 0.804, 18.507], [1.094, 9.202, 18.476], [3.843, 5.057, 18.67], [0.268, 1.385, 19.318], [3.109, 9.784, 19.353], [5.907, 5.662, 19.397], [3.422, 2.902, 19.393], [6.258, 11.232, 19.352], [0.698, 7.106, 19.372], [5.782, 2.331, 20.056], [0.194, 10.698, 19.985], [2.972, 6.573, 20.064], [0.594, 3.777, 20.073], [3.353, 12.098, 20.018], [6.173, 7.973, 20.024], [2.626, 4.412, 20.865], [5.388, 0.196, 20.826], [8.207, 8.596, 20.82], [6.888, 4.226, 20.868], [1.311, 0.032, 20.81], [4.125, 8.414, 20.829], [8.245, 2.114, 21.472], [2.7, 10.461, 21.505], [5.512, 6.34, 21.526], [4.011, 2.301, 21.502], [6.814, 10.664, 21.501], [1.225, 6.505, 21.521], [1.955, 1.689, 22.282], [4.765, 10.057, 22.301], [7.546, 5.892, 22.327], [7.136, 0.253, 22.31], [1.576, 8.61, 22.341], [4.383, 4.445, 22.319], [2.101, 4.996, 22.972], [4.856, 0.793, 22.963], [7.673, 9.154, 22.971], [7.269, 3.553, 22.997], [1.693, 11.887, 22.958], [4.483, 7.739, 22.983], [5.222, 2.92, 23.785], [8.015, 11.27, 23.789], [2.464, 7.104, 23.811], [0.976, 3.134, 23.797], [3.741, 11.466, 23.784], [6.536, 7.314, 23.814], [2.332, 1.012, 24.439], [5.118, 9.383, 24.454], [7.899, 5.215, 24.469], [6.587, 0.814, 24.445], [1.042, 9.161, 24.485], [3.82, 4.998, 24.472], [0.268, 1.471, 25.169], [3.069, 9.825, 25.254], [5.834, 5.678, 25.241], [3.457, 2.879, 25.211], [6.254, 11.203, 25.226], [0.724, 7.037, 25.266], [5.805, 2.332, 25.916], [0.22, 10.637, 25.926], [3.032, 6.493, 25.962], [0.55, 3.87, 25.938], [3.344, 12.164, 25.93], [6.114, 8.032, 25.951], [2.618, 4.364, 26.772], [5.453, 0.178, 26.734], [8.189, 8.487, 26.797], [6.799, 4.316, 26.793], [1.197, 0.05, 26.754], [4.038, 8.425, 26.809]]}}, {"contact_face": "(110)", "contact_strains_percent": [4.4, -0.7], "area_angstrom2": 104.6, "formula": "As24Ga54Ni58P56Sb24", "electron_barrier_eV": 0.2, "hole_barrier_eV": 0.21, "interface_energy_J_per_m2": 0.9, "rough_electron_barriers_at_the_semiconductors_upper_and_lower_faces_from_the_field_in_its_middle_eV": [0.28, 0.12], "k_mesh": [4, 2, 1], "largest_force_eV_per_angstrom": 0.071, "relaxation_settled": true, "thickest_mixed_layer_angstrom": 0.4, "contact_atoms": 114, "contact_atoms_over_3.6_angstrom_from_the_semiconductors": 72, "structure_from_the_learned_potential": {"lattice_angstrom": [[8.351, 0.0, 0.0], [0.0, 12.527, 0.0], [-0.639, 5.528, 39.111]], "species": ["P", "P", "Ni", "Ni", "Ni", "Ni", "P", "P", "P", "Ni", "Ni", "Ni", "Ni", "P", "P", "P", "P", "Ni", "P", "Ni", "Ni", "Ni", "Ni", "P", "P", "P", "P", "Ni", "Ga", "Ni", "Ni", "Ga", "Ga", "Ga", "Ga", "Ga", "Sb", "Sb", "Sb", "Sb", "Sb", "Sb", "Ga", "Ga", "Ga", "Ga", "Ga", "Ga", "As", "As", "As", "As", "As", "As", "Ga", "Ga", "Ga", "Ga", "Ga", "Ga", "Sb", "Sb", "Sb", "Sb", "Sb", "Sb", "Ga", "Ga", "Ga", "Ga", "Ga", "Ga", "As", "As", "As", "As", "As", "As", "Ga", "Ga", "Ga", "Ga", "Ga", "Ga", "Sb", "Sb", "Sb", "Sb", "Sb", "Sb", "Ga", "Ga", "Ga", "Ga", "Ga", "Ga", "As", "As", "As", "As", "As", "As", "Ga", "Ga", "Ga", "Ga", "Ga", "Ga", "Sb", "Sb", "Sb", "Sb", "Sb", "Sb", "Ga", "Ga", "Ga", "Ga", "Ga", "Ga", "As", "As", "As", "As", "As", "As", "Ga", "Ga", "Ga", "Ga", "Ga", "Ni", "Ni", "Ga", "P", "P", "P", "P", "Ni", "Ni", "Ni", "P", "Ni", "P", "P", "P", "Ni", "Ni", "Ni", "Ni", "P", "P", "P", "P", "Ni", "Ni", "Ni", "Ni", "P", "P", "P", "P", "Ni", "Ni", "Ni", "Ni", "P", "P", "P", "P", "Ni", "Ni", "Ni", "Ni", "P", "P", "P", "P", "Ni", "Ni", "Ni", "Ni", "P", "P", "P", "P", "Ni", "Ni", "Ni", "Ni", "P", "P", "P", "P", "Ni", "Ni", "Ni", "Ni", "P", "P", "P", "P", "Ni", "Ni", "Ni", "Ni", "P", "P", "P", "P", "Ni", "Ni", "Ni", "Ni", "P", "P"], "cartesian_positions_angstrom": [[6.187, 3.484, -16.081], [6.221, 9.719, -16.032], [8.271, 4.271, -15.73], [8.235, 10.558, -15.674], [4.132, 4.339, -15.59], [4.159, 10.517, -15.555], [2.609, 6.031, -15.481], [2.6, 12.25, -15.379], [4.81, 6.56, -14.999], [3.138, 8.162, -14.924], [7.294, 1.954, -14.927], [3.019, 1.985, -14.851], [7.377, 8.214, -14.814], [4.788, 0.408, -14.757], [0.942, 2.737, -14.351], [1.065, 9.174, -14.317], [7.79, 5.729, -14.125], [1.141, 7.077, -14.057], [7.751, 12.259, -14.048], [1.689, 4.737, -13.944], [5.83, 11.131, -13.87], [1.335, 11.259, -13.837], [5.72, 4.967, -13.678], [4.184, 9.481, -13.535], [3.767, 3.791, -13.475], [6.345, 2.82, -13.057], [6.18, 8.745, -12.963], [4.438, 1.71, -12.794], [2.333, 0.484, -12.765], [8.201, 1.604, -12.709], [2.112, 2.782, -12.388], [6.193, 0.365, -11.994], [1.889, 6.031, -11.973], [2.597, 10.503, -11.965], [6.076, 6.515, -11.901], [6.463, 10.462, -11.384], [0.551, 2.108, -10.382], [3.725, 2.09, -10.359], [3.983, 6.325, -10.331], [8.212, 6.308, -10.3], [0.404, 10.366, -10.228], [4.272, 10.462, -9.971], [4.127, 4.214, -8.769], [0.179, 12.518, -8.737], [8.323, 4.192, -8.763], [0.001, 8.33, -8.631], [4.103, 8.283, -8.574], [4.133, 0.104, -8.592], [6.34, 0.07, -7.391], [6.23, 4.141, -7.376], [6.247, 8.34, -7.278], [2.111, 12.55, -7.181], [2.059, 4.187, -7.328], [2.047, 8.313, -7.208], [6.265, 10.48, -5.948], [6.27, 2.096, -5.936], [6.266, 6.235, -5.932], [2.088, 10.425, -5.874], [2.084, 2.139, -5.89], [2.083, 6.226, -5.884], [0.0, 10.439, -4.326], [8.351, 2.088, -4.326], [0.0, 6.264, -4.326], [4.176, 10.439, -4.326], [4.176, 2.088, -4.326], [4.176, 6.264, -4.326], [0.0, 0.0, -2.748], [8.351, 4.176, -2.748], [8.351, 8.351, -2.748], [4.176, 12.527, -2.748], [4.176, 4.176, -2.748], [4.176, 8.351, -2.748], [6.264, 0.0, -1.374], [6.264, 4.176, -1.374], [6.264, 8.351, -1.374], [2.088, 12.527, -1.374], [2.088, 4.176, -1.374], [2.088, 8.351, -1.374], [6.264, 10.439, 0.0], [6.264, 2.088, 0.0], [6.264, 6.264, 0.0], [2.088, 10.439, 0.0], [2.088, 2.088, 0.0], [2.088, 6.264, 0.0], [0.0, 10.439, 1.579], [8.351, 2.088, 1.579], [0.0, 6.264, 1.579], [4.176, 10.439, 1.579], [4.176, 2.088, 1.579], [4.176, 6.264, 1.579], [0.0, 0.0, 3.158], [8.351, 4.176, 3.158], [8.351, 8.351, 3.158], [4.176, 12.527, 3.158], [4.176, 4.176, 3.158], [4.176, 8.351, 3.158], [6.264, 0.0, 4.531], [6.264, 4.176, 4.531], [6.264, 8.351, 4.531], [2.088, 12.527, 4.531], [2.088, 4.176, 4.531], [2.088, 8.351, 4.531], [6.262, 10.444, 5.917], [6.252, 2.076, 5.892], [6.291, 6.269, 5.918], [2.109, 10.442, 5.907], [2.071, 2.097, 5.902], [2.057, 6.256, 5.935], [4.185, 6.24, 7.469], [4.166, 2.128, 7.462], [8.326, 2.045, 7.48], [4.183, 10.424, 7.505], [0.021, 10.45, 7.493], [8.339, 6.29, 7.574], [4.16, 0.048, 9.02], [4.252, 8.291, 9.069], [8.193, 4.114, 9.059], [4.191, 4.194, 9.104], [0.085, 8.436, 9.162], [0.035, 12.506, 9.132], [1.997, 3.976, 10.257], [6.219, 0.058, 10.408], [6.306, 8.388, 10.451], [2.234, 8.428, 10.48], [2.17, 12.491, 10.532], [6.186, 4.104, 10.582], [5.705, 10.505, 11.545], [2.982, 10.466, 11.743], [1.944, 2.049, 11.758], [6.175, 2.013, 11.913], [1.477, 5.402, 12.14], [2.2, 7.546, 12.634], [6.234, 7.622, 12.635], [6.558, 5.226, 12.878], [4.211, 6.499, 12.8], [0.019, 8.239, 13.032], [8.253, 2.144, 12.952], [6.829, 11.178, 13.713], [0.543, 10.368, 13.771], [4.683, 10.406, 13.745], [4.364, 4.521, 13.836], [2.943, 2.765, 13.763], [0.169, 4.336, 13.85], [2.722, 9.32, 13.891], [5.069, 2.266, 14.095], [5.171, 8.312, 14.386], [7.808, 0.472, 14.548], [7.644, 6.83, 14.661], [3.287, 6.946, 14.789], [3.403, 0.73, 14.733], [1.517, 12.128, 14.884], [1.32, 5.873, 14.946], [8.18, 2.646, 15.201], [8.163, 8.943, 15.307], [1.888, 3.615, 15.596], [6.211, 9.938, 15.672], [6.215, 3.683, 15.549], [1.798, 9.863, 15.822], [4.397, 11.534, 15.738], [4.419, 5.26, 15.895], [6.644, 12.158, 16.259], [6.593, 5.844, 16.344], [5.139, 1.328, 16.296], [5.036, 7.558, 16.442], [0.962, 1.226, 16.476], [0.922, 7.466, 16.555], [3.031, 2.069, 16.836], [2.957, 8.319, 16.933], [1.307, 11.564, 17.18], [1.234, 5.192, 17.227], [3.369, 10.641, 17.575], [3.289, 4.34, 17.606], [7.653, 10.666, 17.63], [7.555, 4.354, 17.708], [5.941, 9.068, 17.79], [5.924, 2.785, 17.718], [8.137, 2.107, 18.226], [8.088, 8.329, 18.284], [6.429, 0.523, 18.341], [6.379, 6.73, 18.416], [2.35, 0.524, 18.467], [2.293, 6.728, 18.522], [4.411, 12.147, 18.834], [4.342, 5.856, 18.902], [2.722, 9.016, 19.156], [2.741, 2.727, 19.139], [4.767, 9.868, 19.539], [4.791, 3.606, 19.509], [0.67, 9.868, 19.62], [0.713, 3.622, 19.624], [7.361, 11.509, 19.7], [7.326, 5.208, 19.774], [1.192, 12.162, 20.21], [1.175, 5.875, 20.284], [7.881, 1.247, 20.3], [7.854, 7.47, 20.338], [3.799, 1.231, 20.401], [3.751, 7.486, 20.427], [5.839, 2.093, 20.793], [5.798, 8.324, 20.804], [4.175, 11.501, 21.066], [4.131, 5.198, 21.128], [6.229, 10.594, 21.435], [6.173, 4.322, 21.502], [2.136, 10.65, 21.542], [2.111, 4.36, 21.642], [0.452, 9.007, 21.667], [0.431, 2.749, 21.702], [2.626, 2.082, 22.136], [2.602, 8.328, 22.165], [0.905, 0.478, 22.307], [0.893, 6.733, 22.368], [5.241, 0.461, 22.358], [5.149, 6.727, 22.404], [7.253, 12.065, 22.784], [7.237, 5.806, 22.774]]}, "structure_relaxed_in_r2scan": {"lattice_angstrom": [[8.351, 0.0, 0.0], [0.0, 12.527, 0.0], [-0.675, 5.536, 39.092]], "species": ["P", "P", "Ni", "Ni", "Ni", "Ni", "P", "P", "P", "Ni", "Ni", "Ni", "Ni", "P", "P", "P", "P", "Ni", "P", "Ni", "Ni", "Ni", "Ni", "P", "P", "P", "P", "Ni", "Ga", "Ni", "Ni", "Ga", "Ga", "Ga", "Ga", "Ga", "Sb", "Sb", "Sb", "Sb", "Sb", "Sb", "Ga", "Ga", "Ga", "Ga", "Ga", "Ga", "As", "As", "As", "As", "As", "As", "Ga", "Ga", "Ga", "Ga", "Ga", "Ga", "Sb", "Sb", "Sb", "Sb", "Sb", "Sb", "Ga", "Ga", "Ga", "Ga", "Ga", "Ga", "As", "As", "As", "As", "As", "As", "Ga", "Ga", "Ga", "Ga", "Ga", "Ga", "Sb", "Sb", "Sb", "Sb", "Sb", "Sb", "Ga", "Ga", "Ga", "Ga", "Ga", "Ga", "As", "As", "As", "As", "As", "As", "Ga", "Ga", "Ga", "Ga", "Ga", "Ga", "Sb", "Sb", "Sb", "Sb", "Sb", "Sb", "Ga", "Ga", "Ga", "Ga", "Ga", "Ga", "As", "As", "As", "As", "As", "As", "Ga", "Ga", "Ga", "Ga", "Ga", "Ni", "Ni", "Ga", "P", "P", "P", "P", "Ni", "Ni", "Ni", "P", "Ni", "P", "P", "P", "Ni", "Ni", "Ni", "Ni", "P", "P", "P", "P", "Ni", "Ni", "Ni", "Ni", "P", "P", "P", "P", "Ni", "Ni", "Ni", "Ni", "P", "P", "P", "P", "Ni", "Ni", "Ni", "Ni", "P", "P", "P", "P", "Ni", "Ni", "Ni", "Ni", "P", "P", "P", "P", "Ni", "Ni", "Ni", "Ni", "P", "P", "P", "P", "Ni", "Ni", "Ni", "Ni", "P", "P", "P", "P", "Ni", "Ni", "Ni", "Ni", "P", "P", "P", "P", "Ni", "Ni", "Ni", "Ni", "P", "P"], "cartesian_positions_angstrom": [[6.188, 3.478, -16.067], [6.268, 9.708, -16.05], [8.273, 4.302, -15.723], [8.285, 10.577, -15.722], [4.148, 4.342, -15.573], [4.232, 10.542, -15.561], [2.621, 6.05, -15.491], [2.595, 12.263, -15.386], [4.793, 6.556, -14.979], [3.096, 8.183, -14.927], [7.292, 1.958, -14.888], [2.975, 2.013, -14.836], [7.398, 8.191, -14.809], [4.753, 0.42, -14.763], [0.939, 2.751, -14.351], [1.069, 9.199, -14.33], [7.812, 5.774, -14.134], [1.16, 7.1, -13.976], [7.733, 12.26, -14.047], [1.709, 4.745, -13.979], [5.787, 11.201, -13.769], [1.324, 11.284, -13.851], [5.742, 4.969, -13.669], [4.187, 9.496, -13.562], [3.797, 3.772, -13.459], [6.354, 2.816, -13.016], [6.177, 8.779, -13.002], [4.426, 1.677, -12.821], [2.309, 0.51, -12.75], [8.234, 1.566, -12.713], [2.115, 2.824, -12.371], [6.21, 0.413, -11.944], [1.897, 5.928, -11.95], [2.581, 10.506, -11.995], [6.046, 6.539, -11.914], [6.459, 10.473, -11.379], [0.555, 2.101, -10.369], [3.728, 2.074, -10.36], [3.973, 6.327, -10.33], [8.191, 6.299, -10.333], [0.407, 10.354, -10.236], [4.252, 10.447, -9.993], [4.149, 4.2, -8.781], [0.199, 12.509, -8.732], [8.307, 4.184, -8.775], [0.0, 8.319, -8.64], [4.09, 8.281, -8.57], [4.135, 0.087, -8.59], [6.348, 0.061, -7.388], [6.234, 4.142, -7.362], [6.243, 8.331, -7.287], [2.118, 12.545, -7.173], [2.061, 4.184, -7.35], [2.04, 8.309, -7.204], [6.266, 10.476, -5.952], [6.273, 2.087, -5.929], [6.266, 6.234, -5.928], [2.087, 10.42, -5.875], [2.084, 2.141, -5.895], [2.084, 6.216, -5.889], [0.0, 10.439, -4.326], [8.351, 2.088, -4.326], [0.0, 6.264, -4.326], [4.176, 10.439, -4.326], [4.176, 2.088, -4.326], [4.176, 6.264, -4.326], [0.0, 0.0, -2.748], [8.351, 4.176, -2.748], [8.351, 8.351, -2.748], [4.176, 12.527, -2.748], [4.176, 4.176, -2.748], [4.176, 8.351, -2.748], [6.264, 0.0, -1.374], [6.264, 4.176, -1.374], [6.264, 8.351, -1.374], [2.088, 12.527, -1.374], [2.088, 4.176, -1.374], [2.088, 8.351, -1.374], [6.264, 10.439, 0.0], [6.264, 2.088, 0.0], [6.264, 6.264, 0.0], [2.088, 10.439, 0.0], [2.088, 2.088, 0.0], [2.088, 6.264, 0.0], [0.0, 10.439, 1.579], [8.351, 2.088, 1.579], [0.0, 6.264, 1.579], [4.176, 10.439, 1.579], [4.176, 2.088, 1.579], [4.176, 6.264, 1.579], [0.0, 0.0, 3.158], [8.351, 4.176, 3.158], [8.351, 8.351, 3.158], [4.176, 12.527, 3.158], [4.176, 4.176, 3.158], [4.176, 8.351, 3.158], [6.264, 0.0, 4.531], [6.264, 4.176, 4.531], [6.264, 8.351, 4.531], [2.088, 12.527, 4.531], [2.088, 4.176, 4.531], [2.088, 8.351, 4.531], [6.266, 10.442, 5.925], [6.252, 2.074, 5.895], [6.289, 6.267, 5.923], [2.106, 10.441, 5.92], [2.067, 2.097, 5.903], [2.055, 6.252, 5.938], [4.182, 6.23, 7.467], [4.16, 2.132, 7.463], [8.325, 2.042, 7.479], [4.186, 10.422, 7.517], [0.019, 10.442, 7.508], [8.336, 6.286, 7.578], [4.143, 0.054, 9.02], [4.274, 8.275, 9.061], [8.176, 4.105, 9.06], [4.179, 4.19, 9.109], [0.109, 8.419, 9.172], [0.031, 12.509, 9.135], [1.982, 3.981, 10.26], [6.21, 0.056, 10.407], [6.327, 8.384, 10.44], [2.266, 8.45, 10.474], [2.15, 12.481, 10.54], [6.171, 4.071, 10.579], [5.704, 10.488, 11.539], [3.046, 10.458, 11.734], [1.93, 2.041, 11.756], [6.175, 1.978, 11.936], [1.498, 5.378, 12.177], [2.198, 7.538, 12.628], [6.235, 7.615, 12.639], [6.578, 5.254, 12.809], [4.209, 6.459, 12.786], [0.035, 8.245, 13.036], [8.25, 2.175, 12.954], [6.838, 11.209, 13.686], [0.535, 10.398, 13.756], [4.735, 10.379, 13.77], [4.413, 4.501, 13.834], [2.972, 2.776, 13.739], [0.138, 4.35, 13.861], [2.761, 9.318, 13.892], [5.075, 2.262, 14.12], [5.224, 8.293, 14.417], [7.856, 0.453, 14.556], [7.657, 6.875, 14.674], [3.312, 6.953, 14.78], [3.379, 0.756, 14.777], [1.533, 12.115, 14.903], [1.333, 5.882, 14.952], [8.213, 2.636, 15.204], [8.215, 8.961, 15.325], [1.924, 3.619, 15.557], [6.272, 9.942, 15.669], [6.271, 3.7, 15.532], [1.835, 9.897, 15.797], [4.417, 11.529, 15.721], [4.441, 5.262, 15.866], [6.66, 12.158, 16.264], [6.611, 5.851, 16.346], [5.152, 1.325, 16.281], [5.003, 7.531, 16.472], [0.956, 1.213, 16.494], [0.886, 7.452, 16.586], [3.032, 2.058, 16.829], [2.941, 8.329, 16.92], [1.311, 11.544, 17.216], [1.266, 5.186, 17.209], [3.4, 10.623, 17.548], [3.333, 4.318, 17.564], [7.64, 10.634, 17.64], [7.58, 4.353, 17.698], [5.926, 9.057, 17.782], [5.941, 2.8, 17.689], [8.127, 2.118, 18.233], [8.086, 8.338, 18.312], [6.392, 0.541, 18.328], [6.373, 6.761, 18.41], [2.351, 0.533, 18.464], [2.301, 6.743, 18.499], [4.391, 12.144, 18.83], [4.336, 5.876, 18.875], [2.719, 9.024, 19.153], [2.754, 2.74, 19.119], [4.77, 9.884, 19.516], [4.804, 3.635, 19.485], [0.678, 9.895, 19.612], [0.735, 3.653, 19.616], [7.346, 11.51, 19.692], [7.33, 5.218, 19.756], [1.179, 12.16, 20.198], [1.172, 5.897, 20.271], [7.843, 1.231, 20.278], [7.797, 7.453, 20.352], [3.78, 1.23, 20.404], [3.691, 7.466, 20.455], [5.819, 2.104, 20.774], [5.746, 8.324, 20.803], [4.167, 11.509, 21.053], [4.124, 5.211, 21.105], [6.204, 10.597, 21.429], [6.158, 4.341, 21.488], [2.132, 10.636, 21.524], [2.106, 4.366, 21.629], [0.395, 9.016, 21.65], [0.425, 2.746, 21.654], [2.625, 2.107, 22.126], [2.561, 8.351, 22.172], [0.886, 0.523, 22.278], [0.863, 6.773, 22.346], [5.206, 0.49, 22.36], [5.113, 6.735, 22.417], [7.229, 12.081, 22.742], [7.193, 5.825, 22.762]]}}, {"contact_face": "(110)", "contact_strains_percent": [5.3, -1.5], "area_angstrom2": 104.6, "formula": "As24Ga55Ni48P47Sb24", "electron_barrier_eV": 0.31, "hole_barrier_eV": 0.1, "interface_energy_J_per_m2": 1.0, "k_mesh": [4, 2, 1], "largest_force_eV_per_angstrom": 0.115, "relaxation_settled": true, "thickest_mixed_layer_angstrom": 0.0, "contact_atoms": 95, "contact_atoms_over_3.6_angstrom_from_the_semiconductors": 56, "structure_from_the_learned_potential": {"lattice_angstrom": [[4.176, 4.176, 0.0], [-12.527, 12.527, 0.0], [4.592, -5.183, 36.902]], "species": ["Ni", "Ni", "Ni", "Ni", "P", "P", "P", "P", "Ni", "Ni", "Ni", "Ni", "P", "P", "P", "P", "Ni", "Ni", "Ni", "Ni", "P", "P", "P", "P", "P", "Ni", "Ni", "P", "Ni", "Ni", "Ga", "Ga", "Ga", "Ga", "Ga", "Ga", "Ga", "Sb", "Sb", "Sb", "Sb", "Sb", "Sb", "Ga", "Ga", "Ga", "Ga", "Ga", "Ga", "As", "As", "As", "As", "As", "As", "Ga", "Ga", "Ga", "Ga", "Ga", "Ga", "Sb", "Sb", "Sb", "Sb", "Sb", "Sb", "Ga", "Ga", "Ga", "Ga", "Ga", "Ga", "As", "As", "As", "As", "As", "As", "Ga", "Ga", "Ga", "Ga", "Ga", "Ga", "Sb", "Sb", "Sb", "Sb", "Sb", "Sb", "Ga", "Ga", "Ga", "Ga", "Ga", "Ga", "As", "As", "As", "As", "As", "As", "Ga", "Ga", "Ga", "Ga", "Ga", "Ga", "Sb", "Sb", "Sb", "Sb", "Sb", "Sb", "Ga", "Ga", "Ga", "Ga", "Ga", "Ga", "As", "As", "As", "As", "As", "As", "Ga", "Ga", "Ga", "Ga", "Ga", "Ga", "P", "Ni", "Ni", "P", "Ni", "P", "P", "P", "P", "Ni", "Ni", "Ni", "Ni", "P", "P", "Ni", "P", "Ni", "Ni", "Ni", "Ni", "P", "P", "P", "P", "Ni", "Ni", "Ni", "Ni", "P", "P", "P", "P", "Ni", "Ni", "Ni", "Ni", "P", "P", "P", "P", "Ni", "Ni", "Ni", "Ni", "P", "P", "P", "P", "Ni", "Ni", "Ni", "Ni", "P", "P", "P", "P", "Ni", "Ni", "Ni", "Ni", "P", "P", "P", "P"], "cartesian_positions_angstrom": [[-0.472, 6.237, -16.189], [-6.67, 12.535, -16.125], [-3.718, 9.514, -16.1], [2.655, 3.244, -15.968], [-3.488, 7.233, -15.912], [-9.686, 13.518, -15.832], [-5.644, 8.415, -15.492], [0.671, 2.153, -15.432], [-5.398, 6.072, -15.356], [-2.402, 3.023, -15.318], [-11.55, 12.326, -15.229], [-8.605, 9.299, -15.215], [-0.338, 8.086, -14.931], [-6.494, 14.374, -14.823], [-1.034, 4.71, -14.524], [-7.248, 11.041, -14.457], [-1.994, 6.749, -14.218], [-8.175, 13.081, -14.18], [-5.224, 10.138, -14.11], [1.006, 3.922, -14.143], [-3.004, 9.957, -13.966], [3.226, 3.781, -13.846], [2.128, 5.815, -13.595], [-4.051, 6.546, -13.544], [-4.109, 12.037, -13.484], [-6.014, 7.636, -13.408], [-3.01, 4.57, -13.404], [-10.221, 12.747, -13.367], [0.27, 1.368, -13.372], [-9.126, 10.864, -13.24], [-1.2, 8.249, -12.484], [-6.835, 14.033, -12.292], [2.196, 2.372, -12.151], [-6.077, 9.538, -11.954], [-2.217, 2.964, -11.667], [-2.061, 5.788, -11.645], [-2.011, 10.424, -11.446], [-8.384, 10.344, -10.692], [0.025, 2.213, -10.445], [-8.444, 14.612, -10.305], [-4.251, 10.358, -10.157], [0.032, 6.292, -10.108], [-4.043, 6.33, -9.958], [-8.379, 12.392, -8.872], [-8.438, 8.416, -8.809], [0.03, 0.086, -8.785], [0.077, 4.13, -8.62], [-4.223, 4.189, -8.52], [-4.146, 8.423, -8.454], [-6.32, 12.536, -7.386], [-10.421, 12.504, -7.383], [-2.079, 8.376, -7.124], [-6.343, 8.393, -7.304], [2.162, 4.176, -7.3], [-2.053, 4.146, -7.262], [-6.274, 10.476, -5.935], [-10.459, 10.434, -5.954], [-2.083, 6.231, -5.873], [-6.273, 6.338, -5.876], [-10.417, 14.586, -5.94], [2.098, 6.249, -5.896], [-4.176, 10.439, -4.326], [-8.351, 10.439, -4.326], [0.0, 6.264, -4.326], [-4.176, 6.264, -4.326], [-8.351, 14.615, -4.326], [0.0, 2.088, -4.326], [-8.351, 8.351, -2.748], [-8.351, 12.527, -2.748], [-4.176, 4.176, -2.748], [-4.176, 8.351, -2.748], [0.0, 0.0, -2.748], [0.0, 4.176, -2.748], [-6.264, 12.527, -1.374], [-10.439, 12.527, -1.374], [-2.088, 8.351, -1.374], [-6.264, 8.351, -1.374], [2.088, 4.176, -1.374], [-2.088, 4.176, -1.374], [-6.264, 10.439, 0.0], [-10.439, 10.439, 0.0], [-2.088, 6.264, 0.0], [-6.264, 6.264, 0.0], [-10.439, 14.615, 0.0], [2.088, 6.264, 0.0], [-4.176, 10.439, 1.579], [-8.351, 10.439, 1.579], [0.0, 6.264, 1.579], [-4.176, 6.264, 1.579], [-8.351, 14.615, 1.579], [0.0, 2.088, 1.579], [-8.351, 8.351, 3.158], [-8.351, 12.527, 3.158], [-4.176, 4.176, 3.158], [-4.176, 8.351, 3.158], [0.0, 0.0, 3.158], [0.0, 4.176, 3.158], [-6.264, 12.527, 4.531], [-10.439, 12.527, 4.531], [-2.088, 8.351, 4.531], [-6.264, 8.351, 4.531], [2.088, 4.176, 4.531], [-2.088, 4.176, 4.531], [-6.234, 10.437, 5.935], [-10.453, 10.432, 5.923], [-2.064, 6.252, 5.906], [-6.289, 6.276, 5.908], [-10.471, 14.605, 5.882], [2.096, 6.286, 5.923], [-4.178, 6.288, 7.441], [-8.41, 14.601, 7.468], [0.013, 6.298, 7.505], [0.014, 2.082, 7.508], [-8.347, 10.423, 7.506], [-4.152, 10.383, 7.569], [4.056, 4.14, 9.062], [0.104, 4.19, 9.073], [-8.385, 12.531, 9.069], [-0.112, 8.432, 9.054], [-8.259, 8.345, 9.104], [-4.05, 8.249, 9.168], [-2.1, 4.391, 10.182], [-10.572, 12.369, 10.381], [-6.28, 12.536, 10.417], [-6.146, 8.19, 10.491], [2.108, 4.3, 10.616], [-2.026, 8.36, 10.684], [-5.865, 10.384, 11.519], [-2.336, 2.437, 11.56], [-1.503, 6.142, 11.876], [-6.44, 14.596, 11.907], [0.955, 1.237, 12.14], [-6.293, 6.261, 12.223], [-0.324, 3.49, 12.815], [2.024, 3.243, 12.856], [-7.434, 12.532, 13.075], [-8.611, 14.561, 13.074], [0.44, 5.492, 13.17], [-4.329, 11.074, 13.231], [-7.276, 10.142, 13.323], [-2.995, 5.266, 13.541], [-9.166, 11.29, 13.637], [-4.942, 13.182, 13.702], [-12.369, 12.365, 13.961], [-2.193, 3.083, 14.012], [-4.919, 6.028, 14.127], [2.37, 5.0, 14.243], [-11.032, 14.065, 14.589], [-3.214, 9.697, 14.662], [-4.683, 8.034, 14.756], [-5.713, 9.996, 14.892], [0.572, 3.614, 14.911], [-8.932, 13.197, 14.97], [-2.641, 6.952, 15.009], [-0.262, 6.596, 15.034], [-6.602, 12.874, 15.129], [-7.728, 15.045, 15.563], [-1.417, 8.698, 15.572], [-3.36, 4.515, 15.666], [-9.633, 10.636, 15.718], [-0.378, 1.443, 15.858], [-6.507, 7.701, 15.924], [-1.346, 3.513, 16.152], [-7.524, 9.745, 16.209], [-4.122, 10.599, 16.54], [2.073, 4.295, 16.545], [-0.015, 5.228, 16.855], [-6.212, 11.495, 16.888], [-3.214, 8.485, 16.974], [-9.507, 14.723, 16.932], [-2.982, 6.175, 17.132], [-9.276, 12.425, 17.073], [-5.081, 7.289, 17.594], [-11.408, 13.546, 17.524], [-4.894, 4.978, 17.662], [-11.17, 11.26, 17.664], [-8.112, 8.23, 17.818], [-1.895, 2.0, 17.771], [0.202, 7.09, 18.105], [-6.032, 13.365, 18.099], [-6.838, 9.997, 18.504], [-0.586, 3.747, 18.51], [-1.536, 5.815, 18.83], [-7.809, 12.073, 18.783], [-4.744, 9.093, 18.922], [1.488, 2.775, 18.881], [-2.45, 8.842, 19.073], [-8.755, 15.072, 19.018], [-3.548, 10.964, 19.556], [2.645, 4.682, 19.443], [-5.43, 6.549, 19.688], [-11.765, 12.797, 19.618], [-8.708, 9.776, 19.72], [-2.474, 3.554, 19.702], [-3.364, 5.636, 20.117], [-9.67, 11.86, 20.032], [-6.302, 12.646, 20.404], [-0.014, 6.426, 20.443]]}, "structure_relaxed_in_r2scan": {"lattice_angstrom": [[4.176, 4.176, 0.0], [-12.527, 12.527, 0.0], [4.613, -5.213, 36.899]], "species": ["Ni", "Ni", "Ni", "Ni", "P", "P", "P", "P", "Ni", "Ni", "Ni", "Ni", "P", "P", "P", "P", "Ni", "Ni", "Ni", "Ni", "P", "P", "P", "P", "P", "Ni", "Ni", "P", "Ni", "Ni", "Ga", "Ga", "Ga", "Ga", "Ga", "Ga", "Ga", "Sb", "Sb", "Sb", "Sb", "Sb", "Sb", "Ga", "Ga", "Ga", "Ga", "Ga", "Ga", "As", "As", "As", "As", "As", "As", "Ga", "Ga", "Ga", "Ga", "Ga", "Ga", "Sb", "Sb", "Sb", "Sb", "Sb", "Sb", "Ga", "Ga", "Ga", "Ga", "Ga", "Ga", "As", "As", "As", "As", "As", "As", "Ga", "Ga", "Ga", "Ga", "Ga", "Ga", "Sb", "Sb", "Sb", "Sb", "Sb", "Sb", "Ga", "Ga", "Ga", "Ga", "Ga", "Ga", "As", "As", "As", "As", "As", "As", "Ga", "Ga", "Ga", "Ga", "Ga", "Ga", "Sb", "Sb", "Sb", "Sb", "Sb", "Sb", "Ga", "Ga", "Ga", "Ga", "Ga", "Ga", "As", "As", "As", "As", "As", "As", "Ga", "Ga", "Ga", "Ga", "Ga", "Ga", "P", "Ni", "Ni", "P", "Ni", "P", "P", "P", "P", "Ni", "Ni", "Ni", "Ni", "P", "P", "Ni", "P", "Ni", "Ni", "Ni", "Ni", "P", "P", "P", "P", "Ni", "Ni", "Ni", "Ni", "P", "P", "P", "P", "Ni", "Ni", "Ni", "Ni", "P", "P", "P", "P", "Ni", "Ni", "Ni", "Ni", "P", "P", "P", "P", "Ni", "Ni", "Ni", "Ni", "P", "P", "P", "P", "Ni", "Ni", "Ni", "Ni", "P", "P", "P", "P"], "cartesian_positions_angstrom": [[-0.469, 6.241, -16.169], [-6.679, 12.541, -16.11], [-3.722, 9.52, -16.089], [2.645, 3.259, -15.963], [-3.481, 7.228, -15.904], [-9.693, 13.534, -15.836], [-5.611, 8.406, -15.474], [0.694, 2.167, -15.45], [-5.391, 6.057, -15.343], [-2.39, 3.04, -15.296], [-11.524, 12.326, -15.254], [-8.606, 9.331, -15.217], [-0.332, 8.076, -14.888], [-6.493, 14.395, -14.798], [-1.029, 4.718, -14.505], [-7.256, 11.062, -14.445], [-2.013, 6.74, -14.227], [-8.186, 13.092, -14.21], [-5.248, 10.134, -14.091], [1.019, 3.919, -14.118], [-3.041, 10.004, -13.962], [3.264, 3.768, -13.835], [2.176, 5.796, -13.591], [-4.051, 6.511, -13.547], [-4.084, 12.037, -13.505], [-5.994, 7.618, -13.399], [-2.983, 4.55, -13.381], [-10.189, 12.787, -13.34], [0.303, 1.365, -13.439], [-9.135, 10.888, -13.247], [-1.12, 8.153, -12.477], [-6.848, 14.077, -12.294], [2.087, 2.414, -12.124], [-6.102, 9.549, -11.93], [-2.216, 2.955, -11.665], [-2.074, 5.749, -11.603], [-1.977, 10.295, -11.463], [-8.415, 10.347, -10.7], [-0.016, 2.222, -10.378], [-8.492, 14.621, -10.331], [-4.233, 10.341, -10.184], [0.035, 6.283, -10.107], [-4.051, 6.352, -9.944], [-8.393, 12.393, -8.882], [-8.447, 8.408, -8.826], [0.022, 0.07, -8.769], [0.069, 4.12, -8.577], [-4.222, 4.196, -8.513], [-4.15, 8.442, -8.436], [-6.326, 12.536, -7.394], [-10.425, 12.499, -7.38], [-2.08, 8.383, -7.116], [-6.358, 8.393, -7.307], [2.163, 4.174, -7.275], [-2.059, 4.148, -7.241], [-6.276, 10.476, -5.935], [-10.459, 10.429, -5.953], [-2.085, 6.236, -5.868], [-6.273, 6.346, -5.873], [-10.42, 14.577, -5.935], [2.1, 6.247, -5.885], [-4.176, 10.439, -4.326], [-8.351, 10.439, -4.326], [0.0, 6.264, -4.326], [-4.176, 6.264, -4.326], [-8.351, 14.615, -4.326], [0.0, 2.088, -4.326], [-8.351, 8.351, -2.748], [-8.351, 12.527, -2.748], [-4.176, 4.176, -2.748], [-4.176, 8.351, -2.748], [0.0, 0.0, -2.748], [0.0, 4.176, -2.748], [-6.264, 12.527, -1.374], [-10.439, 12.527, -1.374], [-2.088, 8.351, -1.374], [-6.264, 8.351, -1.374], [2.088, 4.176, -1.374], [-2.088, 4.176, -1.374], [-6.264, 10.439, 0.0], [-10.439, 10.439, 0.0], [-2.088, 6.264, 0.0], [-6.264, 6.264, 0.0], [-10.439, 14.615, 0.0], [2.088, 6.264, 0.0], [-4.176, 10.439, 1.579], [-8.351, 10.439, 1.579], [0.0, 6.264, 1.579], [-4.176, 6.264, 1.579], [-8.351, 14.615, 1.579], [0.0, 2.088, 1.579], [-8.351, 8.351, 3.158], [-8.351, 12.527, 3.158], [-4.176, 4.176, 3.158], [-4.176, 8.351, 3.158], [0.0, 0.0, 3.158], [0.0, 4.176, 3.158], [-6.264, 12.527, 4.531], [-10.439, 12.527, 4.531], [-2.088, 8.351, 4.531], [-6.264, 8.351, 4.531], [2.088, 4.176, 4.531], [-2.088, 4.176, 4.531], [-6.225, 10.44, 5.924], [-10.448, 10.431, 5.918], [-2.065, 6.246, 5.9], [-6.285, 6.277, 5.9], [-10.47, 14.602, 5.883], [2.096, 6.285, 5.923], [-4.179, 6.288, 7.425], [-8.404, 14.6, 7.462], [0.008, 6.291, 7.495], [0.014, 2.079, 7.512], [-8.334, 10.424, 7.473], [-4.143, 10.378, 7.551], [4.059, 4.131, 9.06], [0.092, 4.192, 9.07], [-8.363, 12.517, 9.04], [-0.129, 8.431, 9.031], [-8.22, 8.346, 9.057], [-4.034, 8.248, 9.147], [-2.123, 4.393, 10.162], [-10.54, 12.3, 10.361], [-6.225, 12.514, 10.325], [-6.129, 8.194, 10.463], [2.1, 4.32, 10.602], [-2.026, 8.366, 10.669], [-5.892, 10.397, 11.509], [-2.349, 2.452, 11.588], [-1.534, 6.147, 11.845], [-6.424, 14.489, 11.873], [1.173, 1.15, 12.2], [-6.277, 6.286, 12.203], [-0.319, 3.54, 12.786], [1.974, 3.294, 12.823], [-7.484, 12.604, 13.133], [-8.614, 14.615, 13.014], [0.407, 5.53, 13.215], [-4.318, 11.066, 13.213], [-7.306, 10.195, 13.305], [-3.011, 5.305, 13.547], [-9.187, 11.294, 13.645], [-4.96, 13.178, 13.708], [-12.393, 12.369, 13.997], [-2.147, 3.1, 14.046], [-4.965, 6.006, 14.123], [2.358, 5.004, 14.248], [-11.059, 14.084, 14.64], [-3.27, 9.651, 14.692], [-4.745, 8.016, 14.672], [-5.733, 9.983, 14.862], [0.552, 3.638, 14.878], [-8.974, 13.234, 14.999], [-2.664, 7.01, 15.026], [-0.283, 6.654, 15.054], [-6.635, 12.909, 15.142], [-7.743, 15.053, 15.595], [-1.437, 8.732, 15.619], [-3.374, 4.548, 15.651], [-9.648, 10.63, 15.73], [-0.398, 1.463, 15.866], [-6.522, 7.659, 15.919], [-1.359, 3.535, 16.179], [-7.512, 9.716, 16.208], [-4.151, 10.574, 16.558], [2.055, 4.305, 16.538], [-0.012, 5.235, 16.857], [-6.225, 11.5, 16.867], [-3.215, 8.496, 17.018], [-9.513, 14.706, 16.968], [-2.986, 6.196, 17.138], [-9.284, 12.43, 17.084], [-5.079, 7.297, 17.577], [-11.419, 13.556, 17.53], [-4.864, 4.984, 17.685], [-11.165, 11.277, 17.664], [-8.102, 8.215, 17.826], [-1.904, 2.012, 17.777], [0.214, 7.086, 18.135], [-6.017, 13.359, 18.104], [-6.835, 10.003, 18.486], [-0.585, 3.75, 18.516], [-1.525, 5.809, 18.836], [-7.795, 12.07, 18.767], [-4.723, 9.112, 18.937], [1.503, 2.767, 18.898], [-2.422, 8.837, 19.091], [-8.742, 15.059, 19.043], [-3.54, 10.962, 19.556], [2.644, 4.676, 19.443], [-5.431, 6.561, 19.659], [-11.778, 12.784, 19.61], [-8.7, 9.774, 19.728], [-2.449, 3.532, 19.74], [-3.354, 5.612, 20.1], [-9.647, 11.838, 20.033], [-6.296, 12.646, 20.41], [-0.002, 6.415, 20.449]]}}, {"contact_face": "(011)", "contact_strains_percent": [2.4, -3.8], "area_angstrom2": 87.2, "formula": "As20Ga47Ni44P42Sb20", "electron_barrier_eV": 0.19, "hole_barrier_eV": 0.22, "interface_energy_J_per_m2": 0.96, "k_mesh": [4, 4, 1], "largest_force_eV_per_angstrom": 0.107, "relaxation_settled": true, "thickest_mixed_layer_angstrom": 0.0, "contact_atoms": 86, "contact_atoms_over_3.6_angstrom_from_the_semiconductors": 50, "structure_from_the_learned_potential": {"lattice_angstrom": [[4.176, 8.351, 0.0], [-8.351, 4.176, 0.0], [0.387, 1.423, 37.607]], "species": ["P", "P", "Ni", "Ni", "Ni", "P", "Ni", "P", "Ni", "P", "Ni", "P", "Ni", "Ni", "Ni", "P", "P", "Ni", "P", "Ga", "Ni", "Ni", "P", "Ga", "Ga", "Ga", "Ga", "Ga", "Sb", "Sb", "Sb", "Sb", "Sb", "Ga", "Ga", "Ga", "Ga", "Ga", "As", "As", "As", "As", "As", "Ga", "Ga", "Ga", "Ga", "Ga", "Sb", "Sb", "Sb", "Sb", "Sb", "Ga", "Ga", "Ga", "Ga", "Ga", "As", "As", "As", "As", "As", "Ga", "Ga", "Ga", "Ga", "Ga", "Sb", "Sb", "Sb", "Sb", "Sb", "Ga", "Ga", "Ga", "Ga", "Ga", "As", "As", "As", "As", "As", "Ga", "Ga", "Ga", "Ga", "Ga", "Sb", "Sb", "Sb", "Sb", "Sb", "Ga", "Ga", "Ga", "Ga", "Ga", "As", "As", "As", "As", "As", "Ga", "Ga", "Ga", "Ga", "Ga", "Ga", "P", "P", "Ni", "P", "Ni", "P", "Ni", "Ni", "P", "P", "Ni", "Ni", "Ni", "P", "P", "Ni", "Ni", "P", "P", "Ni", "Ni", "Ni", "P", "P", "P", "P", "Ni", "Ni", "P", "P", "Ni", "Ni", "Ni", "Ni", "P", "P", "Ni", "Ni", "P", "P", "P", "P", "Ni", "Ni", "P", "P", "Ni", "Ni", "Ni", "Ni", "P", "P", "Ni", "Ni", "P", "P", "P", "P", "Ni", "Ni", "P", "P", "Ni", "Ni"], "cartesian_positions_angstrom": [[-3.304, 2.763, -15.222], [-7.59, 4.968, -15.323], [-1.716, 4.302, -15.47], [-5.887, 6.455, -15.333], [-4.061, 4.84, -14.865], [-0.148, 5.784, -14.781], [0.442, 3.578, -14.739], [-4.121, 7.789, -14.854], [0.861, 9.574, -13.334], [-5.333, 10.701, -14.46], [-3.32, 11.363, -14.217], [-0.778, 8.57, -14.428], [-2.194, 6.72, -14.562], [-1.122, 0.38, -14.271], [-5.219, 2.415, -14.274], [-1.419, 2.502, -13.922], [-5.892, 4.527, -13.69], [1.44, 5.564, -13.331], [-6.181, 7.7, -13.333], [-2.372, 5.24, -12.606], [-4.501, 9.17, -13.128], [-0.457, 7.07, -12.796], [1.752, 7.754, -12.673], [-2.311, 10.334, -12.209], [-2.712, 7.813, -12.362], [-2.098, 2.944, -11.697], [-6.224, 5.976, -11.757], [2.2, 6.116, -11.083], [-0.118, 10.425, -10.493], [-0.257, 6.223, -10.302], [-0.045, 2.055, -10.285], [-4.056, 6.254, -10.322], [-3.87, 10.469, -10.021], [-0.005, 4.13, -8.68], [-0.013, 8.358, -8.758], [-4.18, 4.121, -8.749], [-0.037, 0.07, -8.557], [-4.124, 8.283, -8.607], [-6.24, 4.222, -7.288], [2.093, 4.193, -7.305], [2.03, 8.366, -7.289], [-2.105, 4.138, -7.315], [-2.043, 8.34, -7.263], [-2.086, 10.457, -5.912], [-6.258, 6.296, -5.904], [2.082, 6.27, -5.913], [-2.098, 2.094, -5.904], [-2.081, 6.238, -5.914], [-4.176, 2.088, -4.326], [-4.176, 6.264, -4.326], [-4.176, 10.439, -4.326], [0.0, 2.088, -4.326], [0.0, 6.264, -4.326], [-4.176, 4.176, -2.748], [-4.176, 8.351, -2.748], [0.0, 0.0, -2.748], [0.0, 4.176, -2.748], [0.0, 8.351, -2.748], [-6.264, 4.176, -1.374], [2.088, 4.176, -1.374], [2.088, 8.351, -1.374], [-2.088, 4.176, -1.374], [-2.088, 8.351, -1.374], [-2.088, 10.439, 0.0], [-6.264, 6.264, 0.0], [2.088, 6.264, 0.0], [-2.088, 2.088, 0.0], [-2.088, 6.264, 0.0], [-4.176, 2.088, 1.579], [-4.176, 6.264, 1.579], [-4.176, 10.439, 1.579], [0.0, 2.088, 1.579], [0.0, 6.264, 1.579], [-4.176, 4.176, 3.158], [-4.176, 8.351, 3.158], [0.0, 0.0, 3.158], [0.0, 4.176, 3.158], [0.0, 8.351, 3.158], [-6.264, 4.176, 4.531], [2.088, 4.176, 4.531], [2.088, 8.351, 4.531], [-2.088, 4.176, 4.531], [-2.088, 8.351, 4.531], [-2.107, 10.436, 5.906], [-6.261, 6.256, 5.906], [2.1, 6.272, 5.91], [-2.098, 2.084, 5.906], [-2.088, 6.275, 5.925], [-0.024, 10.32, 7.479], [-0.006, 2.094, 7.48], [-4.186, 6.298, 7.502], [0.027, 6.293, 7.503], [-4.177, 10.459, 7.526], [-4.094, 4.094, 8.928], [0.115, 4.195, 9.04], [-0.077, 0.035, 9.106], [-4.216, 8.396, 9.141], [-0.001, 8.308, 9.214], [-6.201, 4.398, 10.216], [-2.003, 4.063, 10.263], [-2.168, 8.056, 10.512], [2.086, 4.311, 10.587], [2.064, 8.377, 10.65], [-5.563, 6.331, 11.635], [-2.677, 5.915, 11.725], [-1.838, 2.204, 11.877], [1.825, 6.361, 12.132], [-6.594, 3.374, 12.356], [-2.43, 9.218, 12.63], [-7.769, 5.378, 13.252], [-3.493, 3.182, 13.316], [-4.289, 5.261, 13.48], [-0.181, 6.264, 13.623], [-0.162, 3.16, 13.663], [-4.432, 8.469, 13.757], [-1.882, 4.913, 13.792], [-6.066, 6.906, 13.889], [3.149, 6.372, 14.152], [-0.867, 8.365, 14.208], [-5.41, 2.972, 14.374], [-1.2, 0.985, 14.567], [-3.541, 11.985, 14.865], [-1.863, 3.021, 14.988], [-5.882, 5.024, 15.012], [0.614, 9.877, 14.947], [-2.844, 8.177, 15.425], [-3.09, 5.914, 15.379], [1.076, 3.832, 15.395], [1.332, 6.094, 15.447], [-1.015, 6.645, 15.83], [-5.198, 8.723, 15.859], [1.564, 8.238, 15.995], [-2.629, 10.325, 15.974], [-4.639, 2.703, 16.53], [-0.397, 0.634, 16.567], [-6.263, 6.466, 16.684], [-2.092, 4.396, 16.704], [-4.208, 7.236, 17.109], [-0.039, 5.159, 17.103], [-4.45, 4.9, 17.055], [-0.237, 2.837, 17.09], [-3.686, 11.485, 17.641], [0.495, 9.443, 17.677], [-1.224, 7.879, 17.678], [-5.451, 9.999, 17.641], [-1.842, 9.983, 18.066], [2.358, 7.943, 18.088], [-6.305, 4.668, 18.265], [-2.108, 2.618, 18.269], [-2.843, 4.816, 18.772], [-6.994, 6.862, 18.763], [-3.041, 7.808, 18.927], [1.132, 5.705, 18.93], [-3.682, 9.898, 19.34], [0.532, 7.808, 19.374], [-1.199, 6.24, 19.373], [-5.374, 8.319, 19.324], [-4.728, 4.535, 19.867], [-0.501, 2.497, 19.88], [-0.594, 10.606, 19.824], [3.486, 8.531, 19.927], [-2.793, 3.134, 20.373], [-7.015, 5.15, 20.379], [-4.508, 6.67, 20.583], [-0.185, 4.634, 20.555], [-2.334, 7.272, 20.99], [2.008, 5.312, 20.964], [-3.937, 11.173, 21.311], [0.232, 9.1, 21.244], [-6.037, 3.522, 21.498], [-1.88, 1.484, 21.46], [-2.195, 9.522, 20.986], [2.019, 7.481, 21.432]]}, "structure_relaxed_in_r2scan": {"lattice_angstrom": [[4.176, 8.351, 0.0], [-8.351, 4.176, 0.0], [0.369, 1.462, 37.634]], "species": ["P", "P", "Ni", "Ni", "Ni", "P", "Ni", "P", "Ni", "P", "Ni", "P", "Ni", "Ni", "Ni", "P", "P", "Ni", "P", "Ga", "Ni", "Ni", "P", "Ga", "Ga", "Ga", "Ga", "Ga", "Sb", "Sb", "Sb", "Sb", "Sb", "Ga", "Ga", "Ga", "Ga", "Ga", "As", "As", "As", "As", "As", "Ga", "Ga", "Ga", "Ga", "Ga", "Sb", "Sb", "Sb", "Sb", "Sb", "Ga", "Ga", "Ga", "Ga", "Ga", "As", "As", "As", "As", "As", "Ga", "Ga", "Ga", "Ga", "Ga", "Sb", "Sb", "Sb", "Sb", "Sb", "Ga", "Ga", "Ga", "Ga", "Ga", "As", "As", "As", "As", "As", "Ga", "Ga", "Ga", "Ga", "Ga", "Sb", "Sb", "Sb", "Sb", "Sb", "Ga", "Ga", "Ga", "Ga", "Ga", "As", "As", "As", "As", "As", "Ga", "Ga", "Ga", "Ga", "Ga", "Ga", "P", "P", "Ni", "P", "Ni", "P", "Ni", "Ni", "P", "P", "Ni", "Ni", "Ni", "P", "P", "Ni", "Ni", "P", "P", "Ni", "Ni", "Ni", "P", "P", "P", "P", "Ni", "Ni", "P", "P", "Ni", "Ni", "Ni", "Ni", "P", "P", "Ni", "Ni", "P", "P", "P", "P", "Ni", "Ni", "P", "P", "Ni", "Ni", "Ni", "Ni", "P", "P", "Ni", "Ni", "P", "P", "P", "P", "Ni", "Ni", "P", "P", "Ni", "Ni"], "cartesian_positions_angstrom": [[-3.266, 2.726, -15.234], [-7.549, 4.917, -15.351], [-1.695, 4.277, -15.468], [-5.876, 6.417, -15.331], [-4.036, 4.814, -14.843], [-0.148, 5.801, -14.746], [0.491, 3.617, -14.761], [-4.122, 7.747, -14.847], [0.933, 9.56, -13.474], [-5.3, 10.696, -14.446], [-3.278, 11.343, -14.167], [-0.765, 8.529, -14.411], [-2.202, 6.696, -14.51], [-1.07, 0.36, -14.326], [-5.187, 2.395, -14.305], [-1.35, 2.507, -13.921], [-5.88, 4.51, -13.68], [1.476, 5.575, -13.35], [-6.147, 7.714, -13.338], [-2.538, 5.155, -12.682], [-4.451, 9.149, -13.169], [-0.413, 7.073, -12.79], [1.771, 7.775, -12.64], [-2.377, 10.306, -12.143], [-2.66, 7.771, -12.265], [-2.138, 2.908, -11.716], [-6.227, 5.994, -11.756], [2.175, 6.064, -11.098], [-0.155, 10.431, -10.498], [-0.297, 6.244, -10.297], [-0.066, 2.063, -10.3], [-4.063, 6.265, -10.307], [-3.925, 10.5, -9.97], [-0.011, 4.142, -8.685], [-0.014, 8.37, -8.763], [-4.198, 4.103, -8.74], [-0.05, 0.1, -8.533], [-4.137, 8.302, -8.583], [-6.248, 4.244, -7.271], [2.078, 4.202, -7.291], [2.017, 8.382, -7.272], [-2.113, 4.138, -7.313], [-2.044, 8.344, -7.256], [-2.089, 10.462, -5.913], [-6.259, 6.304, -5.894], [2.082, 6.281, -5.91], [-2.1, 2.1, -5.897], [-2.079, 6.238, -5.916], [-4.176, 2.088, -4.326], [-4.176, 6.264, -4.326], [-4.176, 10.439, -4.326], [0.0, 2.088, -4.326], [0.0, 6.264, -4.326], [-4.176, 4.176, -2.748], [-4.176, 8.351, -2.748], [0.0, 0.0, -2.748], [0.0, 4.176, -2.748], [0.0, 8.351, -2.748], [-6.264, 4.176, -1.374], [2.088, 4.176, -1.374], [2.088, 8.351, -1.374], [-2.088, 4.176, -1.374], [-2.088, 8.351, -1.374], [-2.088, 10.439, 0.0], [-6.264, 6.264, 0.0], [2.088, 6.264, 0.0], [-2.088, 2.088, 0.0], [-2.088, 6.264, 0.0], [-4.176, 2.088, 1.579], [-4.176, 6.264, 1.579], [-4.176, 10.439, 1.579], [0.0, 2.088, 1.579], [0.0, 6.264, 1.579], [-4.176, 4.176, 3.158], [-4.176, 8.351, 3.158], [0.0, 0.0, 3.158], [0.0, 4.176, 3.158], [0.0, 8.351, 3.158], [-6.264, 4.176, 4.531], [2.088, 4.176, 4.531], [2.088, 8.351, 4.531], [-2.088, 4.176, 4.531], [-2.088, 8.351, 4.531], [-2.099, 10.437, 5.9], [-6.259, 6.251, 5.901], [2.104, 6.272, 5.909], [-2.093, 2.083, 5.906], [-2.08, 6.277, 5.925], [-0.019, 10.321, 7.473], [-0.0, 2.091, 7.473], [-4.182, 6.309, 7.488], [0.036, 6.306, 7.499], [-4.167, 10.475, 7.509], [-4.094, 4.106, 8.904], [0.141, 4.196, 9.014], [-0.081, 0.038, 9.105], [-4.204, 8.413, 9.112], [0.011, 8.317, 9.217], [-6.197, 4.396, 10.215], [-1.992, 4.094, 10.206], [-2.165, 8.037, 10.497], [2.106, 4.314, 10.553], [2.077, 8.406, 10.659], [-5.539, 6.342, 11.623], [-2.643, 5.899, 11.73], [-1.806, 2.275, 11.842], [1.809, 6.349, 12.116], [-6.551, 3.368, 12.369], [-2.402, 9.18, 12.646], [-7.742, 5.398, 13.26], [-3.507, 3.178, 13.299], [-4.293, 5.247, 13.468], [-0.178, 6.242, 13.583], [-0.188, 3.141, 13.613], [-4.446, 8.497, 13.73], [-1.886, 4.916, 13.796], [-6.049, 6.928, 13.878], [3.137, 6.37, 14.136], [-0.834, 8.316, 14.182], [-5.431, 2.942, 14.393], [-1.231, 0.929, 14.553], [-3.559, 11.961, 14.851], [-1.889, 2.988, 14.933], [-5.946, 5.019, 14.942], [0.607, 9.856, 14.944], [-2.861, 8.162, 15.419], [-3.104, 5.896, 15.379], [1.054, 3.802, 15.398], [1.328, 6.089, 15.476], [-1.022, 6.661, 15.824], [-5.214, 8.702, 15.845], [1.551, 8.235, 16.022], [-2.638, 10.312, 15.989], [-4.603, 2.702, 16.531], [-0.367, 0.624, 16.547], [-6.286, 6.387, 16.66], [-2.124, 4.324, 16.675], [-4.242, 7.228, 17.103], [-0.083, 5.141, 17.082], [-4.43, 4.896, 17.097], [-0.231, 2.829, 17.12], [-3.699, 11.453, 17.64], [0.496, 9.418, 17.67], [-1.256, 7.891, 17.686], [-5.512, 10.027, 17.578], [-1.806, 10.035, 18.108], [2.39, 7.988, 18.123], [-6.304, 4.647, 18.27], [-2.094, 2.601, 18.284], [-2.821, 4.83, 18.767], [-6.998, 6.873, 18.747], [-3.069, 7.781, 18.935], [1.1, 5.671, 18.888], [-3.674, 9.892, 19.353], [0.569, 7.796, 19.4], [-1.186, 6.282, 19.411], [-5.379, 8.337, 19.296], [-4.715, 4.564, 19.87], [-0.491, 2.538, 19.897], [-0.635, 10.636, 19.903], [3.465, 8.545, 19.99], [-2.797, 3.15, 20.374], [-7.01, 5.167, 20.355], [-4.522, 6.696, 20.597], [-0.168, 4.667, 20.584], [-2.344, 7.279, 21.024], [2.011, 5.328, 20.938], [-3.953, 11.168, 21.333], [0.219, 9.103, 21.273], [-6.054, 3.538, 21.505], [-1.884, 1.5, 21.483], [-2.232, 9.483, 21.04], [2.008, 7.488, 21.51]]}}], "notes_on_the_results": {"notes": ["at electron barriers under 0.19 eV the Fermi level is inside r²SCAN's own conduction band, whose electrons may hold the barrier up", "the search could add or remove atoms at the chemical potentials given, as if from a reservoir, and the interface energy includes what that gained; had the two crystals been their only source, with pure elements left over or the alloy's proportions shifted, the same cells would give 1.20 J/m², or less if those elements reacted in turn", "along (001) this ordered alloy is a stack of pure planes, and the search tried only three of each face's four endings, so which parent compound's layer meets the contact, and a surplus of up to a plane, may come from that limit or from only a slight preference"]}, "run_times": ["structure search with the learned potential PET-MAD, 4 runs (173 to 238 atoms): 540 to 805 s each on 16 vCPUs (Intel Xeon).", "r²SCAN relaxation in our DFT code, 2 runs (216 to 238 atoms): 209 to 346 s each on 60 vCPUs (AMD EPYC).", "r²SCAN single point in our DFT code (238 atoms): 937 s on 60 vCPUs (AMD EPYC).", "r²SCAN single point in our DFT code, 3 runs (173 to 216 atoms): 149 to 316 s each on 60 vCPUs (AMD EPYC).", "r²SCAN relaxation in our DFT code, 2 runs (173 to 198 atoms): 271 to 341 s each on 16 vCPUs (AMD EPYC)."]}